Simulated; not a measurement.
{"material": "amorphous SiO₂/largely crystalline HfO₂ with an oxide layer of 75% Al and 25% Ac", "family": "dipole layers between amorphous silica and largely crystalline hafnia", "design": {"dopant": "Ac", "codopant": "Al", "share": 75}, "added_cations_1e14_per_cm2": {"Ac": 1.81, "Al": 5.44}, "method": "Learned potentials made this structure. NEP89 quenched the two films, and PET-MAD relaxed them, and then, with every mass set to 25 u, melted the middle of the stack at 5000 K, held it at 3200 K for 4.5 ps, cooled it to 1400 K in 9 ps and then to 100 K, and relaxed it. r²SCAN at 500 eV (PAW, Γ point, dipole correction) then relaxed it for up to 12 steps, towards 0.12 eV/Å. Atoms tagged 0 stayed where the potentials put them, and those tagged 2 moved as one body. The undoped stacks' and crystalline oxides' values were calculated beforehand in the DFT code, with the same PAW files. A threshold shift is the vacuum step of a blank, which is the same stack with a layer of HfO₂, less this stack's.", "check_against_measurements": "This method missed its check: for six elements, differences between mean shifts were 0.32 V off, where 0.25 was allowed and predicting no change gives 0.44. That supports a large change's direction, and not its size. The other quantities are unchecked. No measured shift was compared for Ac. Measured with Al alone, in other stacks: +40 mV for each 10¹⁴/cm² (Suarez-Segovia et al., IEEE Electron Device Letters), and +0.12 V for 0.56 nm of its oxide (Zheng et al., IEEE Transactions on Electron Devices, 2022).", "limits": "There is no silicon channel, gate metal or fixed charge, and the layer was put at the interface by hand. The potentials have no explicit long-range electrostatics. PET-MAD's energies favour large dipoles more than r²SCAN's do, so it probably exaggerates differences between layers. The slab's free faces can set its gap. The melt's height is fixed by an assumed volume for each oxide, which the added thickness mostly repeats.", "note": "This is one small glass. Its step scatters from glass to glass by 0.6 to 1.2 V, depending on the layer, so only the mean of many is a prediction. A state's shares are as the DFT code divides it among the atoms, and another division would give other shares.", "zero_of_the_shifts": "The blank only adds HfO₂ to HfO₂, which should shift nothing, yet its vacuum step lies 0.26 ± 0.05 V from that of the stack with no layer, for an unknown cause. So the zero of these shifts is unsure by about that much, and those from the blank were mostly more negative than the measured ones. This layer's mean shift is negative from the blank and positive from the stack with no layer, so the calculation doesn't show which way it moves a threshold.", "threshold_shift_of_all_cells_V": {"mean": -0.082, "standard_error": 0.082, "cells": 128, "mean_from_the_stack_with_no_layer": 0.183}, "r2SCAN": {"vacuum_step_hafnia_less_silica_eV": -2.877, "slab_gap_eV": 3.534, "highest_filled_state_shares": {"O": 0.94, "Si": 0.03, "Hf": 0.01, "Al": 0.01, "Ac": 0.01}, "lowest_empty_state_shares": {"O": 0.4, "Si": 0.0, "Hf": 0.59, "Al": 0.0, "Ac": 0.0}, "threshold_shift_V": 1.053, "largest_force_left_eV_per_angstrom": 0.069, "dopants": {"Ac": {"effective_coordination_number": 4.53, "oxygen_bond_angstrom": 2.484, "share_of_its_oxygens_on_Si": 0.44, "share_of_its_oxygens_on_Hf": 0.33}, "Al": {"effective_coordination_number": 3.91, "oxygen_bond_angstrom": 1.769, "share_of_its_oxygens_on_Si": 0.2, "share_of_its_oxygens_on_Hf": 0.65}}, "Si_O_Si_bridges": 43, "oxygens_on_one_Si": 10, "O_O_bonds": 0}, "structure_from_the_learned_potentials": {"cell_angstrom": [10.5, 10.5, 29.0], "elements": "O Si O O O O O O Si Si O O O Si O O O Si O O Si O O O Si Si O Si Si Si Si O O O O O O Si Si O Si O Si O O O O O Si Si O O O Si O O O Si O O Si O Si O O Si Si O O O O O Hf O O O Hf O O O O O O O O O Hf O Hf O O O O O O O Hf O O O O O Hf O Hf O O O Hf O Hf Hf Hf O O O Hf O Hf Hf O O O Hf Hf O Hf O Hf O O Hf O O O Hf O Hf Hf Hf O Hf O O O Al Al O Al O O Al Al O O O O O Ac O O O Ac Al", "tags": "11000011000111110101000110110001100010001001010111000100100101010110100021211122221122221212212211122111121222221212111121122122212211111212211111111111111111111111", "positions_angstrom": [[9.026, 2.785, 11.912], [0.739, 1.163, 9.337], [7.84, 9.416, 5.776], [8.157, 5.403, 7.565], [1.144, 0.239, 6.023], [3.814, 4.537, 5.763], [5.966, 8.975, 10.514], [6.66, 0.95, 9.834], [5.002, 1.686, 6.298], [2.759, 5.348, 6.726], [5.724, 2.92, 5.552], [2.519, 3.773, 13.922], [4.171, 0.273, 9.872], [3.015, 0.52, 11.047], [8.08, 4.78, 13.237], [5.96, 10.083, 13.014], [7.448, 3.324, 9.074], [8.178, 3.107, 13.237], [1.737, 1.59, 8.145], [10.153, 5.685, 14.772], [8.158, 5.497, 5.938], [0.932, 2.723, 5.825], [3.029, 6.828, 6.144], [9.414, 4.683, 10.038], [9.549, 8.487, 11.893], [9.995, 9.21, 8.828], [9.938, 8.526, 10.305], [10.118, 3.556, 11.011], [6.322, 9.556, 6.342], [4.019, 7.942, 6.76], [8.679, 4.283, 8.616], [5.246, 5.692, 10.117], [9.442, 6.94, 12.495], [1.177, 5.092, 6.625], [6.14, 9.698, 7.96], [0.122, 8.522, 5.78], [2.807, 2.038, 11.748], [4.744, 5.787, 8.622], [5.435, 4.437, 6.007], [9.903, 0.354, 8.878], [4.842, 4.456, 11.098], [5.652, 0.36, 5.682], [0.051, 3.935, 6.403], [3.26, 4.552, 11.431], [9.838, 3.474, 7.797], [5.584, 4.669, 12.48], [8.956, 8.503, 7.816], [1.589, 0.24, 10.34], [8.918, 6.087, 13.759], [6.168, 2.364, 9.229], [4.578, 7.365, 8.197], [5.369, 8.294, 5.928], [9.338, 4.465, 5.449], [6.505, 8.908, 12.054], [8.583, 6.984, 5.538], [2.973, 9.179, 6.669], [0.321, 2.501, 10.067], [1.333, 9.26, 6.626], [5.412, 1.902, 7.844], [5.154, 3.112, 10.247], [9.041, 8.372, 6.194], [6.081, 7.457, 12.648], [1.845, 1.586, 6.525], [9.468, 9.016, 15.734], [5.596, 4.886, 7.569], [2.36, 3.519, 12.28], [5.686, 10.184, 9.493], [3.397, 1.702, 6.116], [10.498, 9.314, 12.869], [3.217, 5.222, 8.309], [0.969, 8.95, 8.183], [6.674, 5.241, 5.308], [6.522, 7.786, 23.265], [2.618, 9.79, 16.578], [10.478, 6.047, 23.639], [9.944, 5.165, 17.508], [5.079, 7.626, 19.565], [9.713, 2.594, 19.86], [2.42, 9.543, 23.686], [5.225, 9.535, 23.635], [2.738, 4.288, 21.862], [0.019, 4.299, 21.676], [1.614, 3.908, 18.57], [1.44, 9.336, 19.675], [2.42, 6.037, 23.68], [7.994, 0.789, 21.874], [6.52, 0.786, 23.262], [7.666, 9.54, 23.692], [10.341, 4.509, 19.385], [0.025, 0.79, 21.679], [4.357, 9.533, 19.921], [10.47, 2.55, 23.63], [2.744, 0.788, 21.871], [2.569, 2.316, 16.373], [5.275, 7.78, 21.677], [7.997, 7.793, 21.881], [10.19, 7.067, 16.314], [2.476, 5.457, 16.318], [4.04, 2.761, 20.087], [5.268, 4.285, 21.669], [2.414, 2.542, 23.681], [1.912, 1.128, 18.918], [2.935, 9.898, 18.489], [9.11, 6.253, 19.99], [5.984, 5.965, 13.87], [0.027, 7.804, 21.686], [4.26, 4.328, 18.044], [7.991, 4.294, 21.869], [3.858, 6.037, 22.152], [7.661, 2.539, 23.68], [9.109, 6.043, 22.165], [1.271, 4.292, 23.259], [5.525, 4.129, 19.605], [5.274, 0.782, 21.674], [1.192, 6.064, 19.816], [5.223, 6.031, 23.631], [2.609, 5.79, 18.357], [4.049, 0.941, 14.6], [0.165, 7.844, 19.546], [3.022, 7.733, 15.759], [5.219, 2.538, 23.628], [3.235, 9.999, 12.243], [8.087, 9.119, 11.998], [1.276, 7.793, 23.269], [1.271, 0.792, 23.264], [6.488, 6.07, 19.162], [3.86, 9.538, 22.158], [7.666, 6.036, 23.69], [9.104, 2.543, 22.156], [4.472, 0.866, 18.071], [10.476, 9.551, 23.65], [3.855, 2.539, 22.151], [7.186, 0.063, 17.504], [3.974, 5.947, 20.016], [9.896, 0.425, 17.734], [3.142, 2.593, 18.273], [5.233, 4.086, 15.24], [6.516, 4.287, 23.257], [0.019, 0.701, 19.542], [9.113, 9.543, 22.17], [2.745, 7.791, 21.874], [6.119, 0.485, 19.129], [6.779, 2.38, 13.258], [1.162, 7.383, 17.679], [3.776, 7.671, 17.926], [7.838, 7.235, 19.158], [2.571, 0.754, 15.514], [9.006, 7.954, 17.967], [0.275, 9.545, 14.542], [7.784, 6.704, 14.758], [9.393, 9.509, 20.076], [8.748, 9.736, 17.21], [4.331, 10.037, 13.55], [4.157, 8.808, 14.739], [0.795, 3.996, 12.06], [8.88, 2.731, 14.671], [4.104, 6.304, 14.603], [6.543, 2.447, 19.221], [6.089, 1.92, 15.306], [6.772, 8.662, 19.341], [0.965, 0.628, 14.867], [1.16, 7.994, 15.072], [0.403, 3.378, 15.581], [3.583, 4.667, 15.076]]}, "structure_after_r2SCAN": {"cell_angstrom": [10.5, 10.5, 29.0], "elements": "O Si O O O O O O Si Si O O O Si O O O Si O O Si O O O Si Si O Si Si Si Si O O O O O O Si Si O Si O Si O O O O O Si Si O O O Si O O O Si O O Si O Si O O Si Si O O O O O Hf O O O Hf O O O O O O O O O Hf O Hf O O O O O O O Hf O O O O O Hf O Hf O O O Hf O Hf Hf Hf O O O Hf O Hf Hf O O O Hf Hf O Hf O Hf O O Hf O O O Hf O Hf Hf Hf O Hf O O O Al Al O Al O O Al Al O O O O O Ac O O O Ac Al", "tags": "11000011000111110101000110110001100010001001010111000100100101010110100021211122221122221212212211122111121222221212111121122122212211111212211111111111111111111111", "positions_angstrom": [[9.058, 2.687, 11.79], [0.754, 1.145, 9.323], [7.84, 9.416, 5.776], [8.157, 5.403, 7.565], [1.144, 0.239, 6.023], [3.814, 4.537, 5.763], [6.058, 8.962, 10.54], [6.676, 0.933, 9.831], [5.002, 1.686, 6.298], [2.759, 5.348, 6.726], [5.724, 2.92, 5.552], [2.639, 3.653, 13.847], [4.192, 0.199, 9.832], [3.029, 0.433, 10.987], [8.089, 4.694, 13.109], [5.995, 9.991, 13.056], [7.448, 3.324, 9.074], [8.146, 3.011, 13.065], [1.737, 1.59, 8.145], [10.246, 5.512, 14.614], [8.158, 5.497, 5.938], [0.932, 2.723, 5.825], [3.029, 6.828, 6.144], [9.44, 4.67, 10.041], [9.594, 8.402, 11.855], [9.995, 9.21, 8.828], [9.909, 8.475, 10.267], [10.159, 3.52, 10.971], [6.322, 9.556, 6.342], [4.019, 7.942, 6.76], [8.679, 4.283, 8.616], [5.242, 5.675, 10.116], [9.461, 6.843, 12.411], [1.177, 5.092, 6.625], [6.14, 9.698, 7.96], [0.122, 8.522, 5.78], [2.844, 1.937, 11.72], [4.744, 5.787, 8.622], [5.435, 4.437, 6.007], [9.903, 0.354, 8.878], [4.817, 4.416, 11.047], [5.652, 0.36, 5.682], [0.051, 3.935, 6.403], [3.219, 4.478, 11.33], [9.838, 3.474, 7.797], [5.519, 4.624, 12.449], [8.956, 8.503, 7.816], [1.585, 0.189, 10.31], [8.984, 5.955, 13.66], [6.181, 2.341, 9.214], [4.578, 7.365, 8.197], [5.369, 8.294, 5.928], [9.338, 4.465, 5.449], [6.587, 8.843, 12.077], [8.583, 6.984, 5.538], [2.973, 9.179, 6.669], [0.423, 2.52, 10.03], [1.333, 9.26, 6.626], [5.412, 1.902, 7.844], [5.148, 3.073, 10.221], [9.041, 8.372, 6.194], [6.207, 7.375, 12.664], [1.845, 1.586, 6.525], [9.558, 8.849, 15.608], [5.596, 4.886, 7.569], [2.402, 3.42, 12.219], [5.723, 10.15, 9.497], [3.397, 1.702, 6.116], [10.638, 9.167, 12.772], [3.217, 5.222, 8.309], [0.969, 8.95, 8.183], [6.674, 5.241, 5.308], [6.748, 7.629, 23.123], [2.678, 9.629, 16.499], [10.704, 5.89, 23.496], [10.094, 4.997, 17.388], [5.256, 7.464, 19.41], [9.886, 2.424, 19.751], [2.646, 9.386, 23.543], [5.451, 9.378, 23.492], [2.964, 4.131, 21.719], [0.245, 4.142, 21.533], [1.798, 3.752, 18.523], [1.615, 9.166, 19.543], [2.646, 5.881, 23.537], [8.22, 0.632, 21.732], [6.746, 0.629, 23.119], [7.892, 9.383, 23.549], [10.514, 4.343, 19.236], [0.251, 0.633, 21.536], [4.557, 9.38, 19.793], [10.696, 2.394, 23.487], [2.97, 0.631, 21.728], [2.592, 2.14, 16.292], [5.501, 7.623, 21.534], [8.223, 7.636, 21.738], [10.287, 6.87, 16.174], [2.588, 5.266, 16.231], [4.24, 2.591, 19.949], [5.494, 4.128, 21.527], [2.64, 2.385, 23.538], [2.1, 0.979, 18.845], [3.106, 9.755, 18.377], [9.286, 6.095, 19.864], [6.093, 5.83, 13.837], [0.253, 7.647, 21.543], [4.409, 4.176, 17.92], [8.217, 4.137, 21.726], [4.084, 5.88, 22.01], [7.887, 2.383, 23.538], [9.335, 5.886, 22.022], [1.496, 4.135, 23.116], [5.705, 3.959, 19.444], [5.5, 0.625, 21.532], [1.353, 5.921, 19.691], [5.449, 5.874, 23.488], [2.765, 5.624, 18.242], [4.05, 0.765, 14.511], [0.336, 7.687, 19.379], [3.088, 7.552, 15.68], [5.445, 2.381, 23.485], [3.25, 9.864, 12.138], [8.167, 9.089, 12.094], [1.502, 7.636, 23.126], [1.497, 0.635, 23.121], [6.661, 5.888, 19.037], [4.086, 9.382, 22.015], [7.892, 5.879, 23.547], [9.33, 2.386, 22.013], [4.625, 0.718, 17.904], [10.702, 9.394, 23.507], [4.081, 2.382, 22.008], [7.33, -0.113, 17.377], [4.167, 5.793, 19.892], [10.048, 0.215, 17.623], [3.295, 2.445, 18.121], [5.37, 3.876, 15.169], [6.742, 4.13, 23.115], [0.203, 0.537, 19.399], [9.339, 9.386, 22.027], [2.971, 7.634, 21.731], [6.263, 0.339, 18.976], [6.737, 2.325, 12.979], [1.295, 7.212, 17.537], [3.926, 7.522, 17.813], [8.006, 7.044, 19.023], [2.607, 0.586, 15.44], [9.152, 7.778, 17.84], [0.368, 9.367, 14.445], [7.925, 6.543, 14.756], [9.574, 9.352, 19.948], [8.88, 9.548, 17.093], [4.319, 9.889, 13.449], [4.119, 8.624, 14.578], [0.803, 3.866, 12.118], [8.812, 2.591, 14.503], [4.259, 6.147, 14.623], [6.731, 2.282, 19.083], [6.232, 1.618, 15.052], [6.955, 8.474, 19.192], [1.015, 0.468, 14.77], [1.234, 7.806, 14.963], [0.477, 3.163, 15.272], [3.739, 4.484, 15.012]]}, "run_times": ["melt and quench of 2 cells with the learned potential PET-MAD, 64 runs (164 atoms): 2,962 to 7,570 s each on 4 vCPUs (AMD EPYC).", "r²SCAN relaxation, 128 runs (164 atoms): 256 to 1,338 s each on 16 vCPUs (AMD EPYC, Intel Xeon).", "HSE06 single point, 4 runs (164 atoms): 573 to 1,251 s each on 16 vCPUs (AMD EPYC, Intel Xeon)."]}